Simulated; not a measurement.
{"formula": "MnCoGa2", "space_group": "P4/mmm", "property": "orbital make-up of the electronic states", "method": {"name": "r²SCAN, with Löwdin's projections of the states", "program": "our DFT code", "known_error": "In our tests on 61 crystals, our DFT code and VASP agreed within 0.05 eV on a centre and 1 point on a share nine times in ten, but another choice of orbitals often changes a share by 10 to 60% of itself, and typically moves a centre by 0.1 eV, or by 0.3 for an early metal's d and 0.7 for a metal's p."}, "notes": ["Our DFT code projects the states on free atoms' orbitals, made orthogonal by Löwdin's method, and our own script averages over energy, so counts and shares are approximate.", "A shell's centre is the mean energy of the middle 80% of its filled states, over all its element's atoms, and its marks are the means around their 10% and 90% points. Its count includes its share of the bonds, so a formally empty shell has one too.", "Energies are from the Fermi level, and states are counted down to −12 eV, or −17 for Ga 4s and Ga 4p. A shell may have gaps between its marks, so its centre is a mean and needn't be a level. Weight in a distant band can pull a mark far out, and the centre too.", "Densities of states are of both spins, and are converged to about 5%, except beside narrow peaks and in dips. Those at the Fermi level are averaged over about 0.1 eV, so beside a steep edge they take in its tail.", "The rest of the states lies in shells that aren't named, such as most elements' outer s, or in no orbital, as between the atoms. Most metals' empty p shells aren't projected on, so their neighbours' counts and shares take in part of that weight.", "The remaining notes are on the crystal's structure and ground state.", "r²SCAN puts the magnetic metals Cr, Fe and Co too low in energy beside many of their compounds, so one that has been made can seem unstable, most of all where that element is among its competing phases.", "r²SCAN can give a metal moments that are too large, or that the real one lacks, and can choose the wrong order."], "structure": {"cell": {"a": 2.808, "c": 6.494}, "sites": [["Mn", "1a", 0, 0, 0], ["Co", "1b", 0, 0, 0.5], ["Ga", "2h", 0.5, 0.5, 0.2746]], "relaxed_in": "r²SCAN", "starting_structure": "a calculated one from the Alexandria database"}, "values": {"filled_shells": {"Mn 3d": {"electrons_per_atom": 5.8, "centre_eV": -2.46, "lower_mark_eV": -4.3, "upper_mark_eV": -0.7}, "Co 3d": {"electrons_per_atom": 8.0, "centre_eV": -1.66, "lower_mark_eV": -3.7, "upper_mark_eV": -0.5}, "Ga 4s": {"electrons_per_atom": 1.1, "centre_eV": -7.49, "lower_mark_eV": -10.5, "upper_mark_eV": -3.5}, "Ga 4p": {"electrons_per_atom": 2.4, "centre_eV": -4.25, "lower_mark_eV": -8.8, "upper_mark_eV": -1.1}}, "states_at_the_fermi_level_per_eV_per_atom": 0.4, "mean_states_per_eV_per_atom_in_ranges_from_the_fermi_level": {"−1.5 to 0 eV": 1.03, "−0.3 to 0 eV": 0.49, "0 to 0.3 eV": 0.38, "0 to 1.5 eV": 0.4}, "shares_at_the_fermi_level_percent": {"Co 3d": 39, "Mn 3d": 32, "Ga 4p": 21, "Ga 4s": 2, "the rest": 6}, "states_at_the_fermi_level_per_eV_per_atom_of_its_element": {"Mn 3d": 0.5, "Co 3d": 0.61, "Ga 4s": 0.017, "Ga 4p": 0.17}}, "ground_state": {"method": "r²SCAN", "program": "our DFT code", "energy_above_hull_meV_per_atom": 49, "magnetic_order": "ferrimagnetic"}, "notes_on_the_results": {"notes": ["Within 1.5 eV of the Fermi level the density of states, per eV and atom and averaged over about 0.1 eV, is highest (1.68) at the lower end of that range. Within 1.5 eV of the Fermi level it is lowest (0.32) at +0.80 eV."]}, "run_times": {"this_property": ["Our DFT code, r²SCAN single point with density of states (4 atoms, 1,014 k-points, 5,290-point k-mesh for the density of states, spin-polarised): 47 s on 4 vCPUs (AMD EPYC)."]}}